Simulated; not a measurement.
{"formula": "Sb2AsS2", "space_group": "C2/m", "property": "vacancy", "of": {"defect": "As vacancy", "charge": 0}, "method": {"name": "r²SCAN+rVV10 supercell, relaxed in a fixed cell", "program": "dft", "known_error": "In 25 pure metals the vacancy's energy was 0.3 eV from the measured one on average and up to 1.1 eV off, and five vacancies other than O's in compounds with a gap were 0.2 to 1.1 eV too low; no alloy or metallic compound was checked, and of magnetic compounds only two oxides, whose O vacancies were 0.3 and 0.9 eV too high."}, "notes": ["It is in a supercell of 60 atoms that repeats every 10.9 Å.", "In the compound the chemical potential of As is at most its element's, and wherever it is lower, the vacancy costs less by as much.", "Only the neutral defect was calculated, though in a crystal with a gap a charged one may cost less.", "The values leave out spin–orbit coupling."], "caution": "The crystal's structure or ground state is in some doubt; see the notes after the results.", "values": {"formation_energy_with_its_atom_put_in_its_element_eV": 1.68, "the_same_with_no_atom_moved_eV": 2.35, "element_as": "grey As (space group R-3m)", "change_of_net_moment_muB": null}, "structure": {"cell": {"a": 10.886, "b": 3.95, "c": 12.747, "beta": 116.44}, "sites": [["Sb", "4i", 0.0499, 0, 0.3301], ["Sb", "4i", 0.1909, 0, 0.1011], ["As", "4i", 0.3949, 0, 0.5117], ["S", "4i", 0.2037, 0, 0.7369], ["S", "4i", 0.3996, 0, 0.0747]], "relaxed_in": "r²SCAN+rVV10", "starting_structure": "a measured one from the Crystallography Open Database"}, "ground_state": {"method": "r²SCAN+rVV10", "program": "dft", "energy_above_hull_meV_per_atom": 0, "magnetic_order": "none"}, "notes_on_the_results": {"notes": ["Relaxing moves the nearest atoms: 1 As by 0.03 Å outwards; 2 Sb by between 1.09 Å inwards and 0.11 Å outwards. The distances that shorten by 0.4 Å or more, to under 3.6 Å, are 1 As–Sb from 3.95 to 2.72 Å and 1 Sb–Sb from 3.95 to 3.37 Å.", "It has no moment in this cell, where both spins share an odd number of electrons equally, though a lone vacancy would have at least one unpaired. The crystal's gap in r²SCAN+rVV10 is 0.35 eV, and the vacancy leaves 1.0 electrons in it, about 0.1 eV above the valence band, and 1.0 empty states in it, about 0.1 eV above the valence band.", "A learned potential (PET-OMat) gave DFT its first guess. It also pushed the atoms around this vacancy to look for other minima, and the lowest that it reached in that way led DFT to the form that counts. Such a search can miss a still lower one. Also relaxed: the same site from its first guess, 0.25 eV higher (its largest move is As's 0.51 Å and its shortest new contact is As–Sb at 3.09 Å); the same site from the undistorted crystal, 0.37 eV higher (its largest move is Sb's 0.79 Å and its shortest new contact is As–Sb at 2.79 Å).", "The remaining notes are on the crystal's structure and ground state.", "In r²SCAN+rVV10, a gap as narrow as this crystal's is often half the real one, or less."]}, "run_times": {"this_property": ["The learned potential PET-OMat, relaxations of a supercell with a vacancy (59 atoms, 1 defect position): 36 s on 16 vCPUs (AMD EPYC).", "r²SCAN+rVV10 relaxation in a fixed cell, 6 runs (6 k-points): from 4.6 min (59 atoms, 7 steps) to 13 min (59 atoms, 10 steps) on 16 vCPUs, summing to 46 min.", "r²SCAN+rVV10 single point, 9 runs: from 15 s (10 atoms, 216 k-points) to 5.1 min (59 atoms, 6 k-points, spin-polarised) on 16 vCPUs, summing to 27 min.", "r²SCAN+rVV10 single point (10 atoms, 36 k-points): 15 s on 4 vCPUs (AMD EPYC).", "Together these used 20 vCPU-hours.", "Its runs, timed or not, include those on the perfect crystal, but not any shared ones behind its element's energy."]}}